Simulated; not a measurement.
{"formula": "Y4AuTeS2", "space_group": "P2/m", "property": "Mössbauer parameters", "of": {"nucleus": "197Au"}, "method": {"name": "r²SCAN", "program": "dft", "known_error": "Those of linear gold(I) were 11 to 38% too small, and those of square-planar gold(III) up to 1.9 mm/s off, most of all where the measured one is near zero."}, "notes": ["Spin–orbit coupling is left out, which can move the gradients at and beside Au and Te. In our tests it moved some heavy elements' by next to nothing, and Bi's in Bi₂Se₃ by over half.", "The line was fitted to shifts from −1.47 to +2.45 mm/s, so one outside that range may be further off."], "structure": {"cell": {"a": 7.033, "b": 3.981, "c": 7.296, "beta": 107.97}, "sites": [["Y", "2m", 0.2276, 0, 0.721], ["Y", "2n", 0.245, 0.5, 0.2669], ["Au", "1a", 0, 0, 0], ["Te", "1e", 0.5, 0.5, 0], ["S", "1f", 0, 0.5, 0.5], ["S", "1g", 0.5, 0, 0.5]], "relaxed_in": "r²SCAN", "starting_structure": "a calculated one from the Alexandria database"}, "values": {"sites": {"Au": {"isomer_shift_mm_per_s": null, "quadrupole_splitting_mm_per_s": -3.32, "Vzz_1e21_V_per_m2": -31.2, "asymmetry": 0.15, "Vzz_axis": "at 53° to its shortest bond (to Y)"}}}, "ground_state": {"method": "r²SCAN", "program": "dft", "energy_above_hull_meV_per_atom": 69, "magnetic_order": "none"}, "notes_on_the_results": {"notes": ["The parameters are for atoms at rest. Velocities are for the γ ray of 77.3 keV. The splitting has the sign of eQVzz, for the ground level's tabulated quadrupole moment Q of +547 mb (Stone, IAEA, INDC(NDS)-0833, 2021).", "At Au the isomer shift comes out as +7.81 mm/s.", "By Löwdin's projections in the DFT code, Au's d orbitals hold 9.59 electrons, and dxy + dx²−y² − (dxz + dyz)/2 − dz² is +0.04, with z along the axis of Vzz. These counts move charge from anions to cations, so they compare only between sites with like neighbours, and to about 0.03 electron. A positive imbalance makes Vzz more positive, but uneven p orbitals, which aren't counted, often outweigh it.", "The isomer shift is against a source in Pt, from the density at the nucleus by a straight line that is fitted to the measured shifts of 12 sites. It misses those by nearly a fifth of their range, so the shift isn't given as a value."]}, "run_times": {"this_property": ["r²SCAN single point with electric field gradients (8 atoms, 2,112 k-points): 3.2 min on 16 vCPUs (Intel Xeon).", "r²SCAN single point with electric field gradients on a coarser k-mesh as a check (8 atoms, 1,008 k-points): 49 s on 4 vCPUs (Intel Xeon).", "r²SCAN single point (8 atoms, 480 k-points): 16 s on 16 vCPUs (Intel Xeon).", "Together these used 59 vCPU-minutes."]}}